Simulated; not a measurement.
{"formula": "KInSiS4", "space_group": "Cmcm", "property": "spin–orbit splittings at the band edges", "method": {"name": "r²SCAN with spin–orbit coupling", "program": "dft", "known_error": "In our tests on 11 semiconductors with no atom heavier than tellurium, r²SCAN's split-off energies were typically 5% under the measured ones (in Carrier and Wei, arXiv:cond-mat/0403409), while its gaps are usually too narrow, and its spin splittings have had only one test against measurement (Sakano et al., arXiv:1205.3005)."}, "notes": ["The bands, and so the gap, were made self-consistent with spin–orbit coupling, with no atom moved.", "The crystal has an inversion, which with time reversal keeps every level twofold, so no band's spins are split.", "Coordinates of k are in the reciprocal axes of the conventional cell.", "The remaining notes are on the crystal's structure and ground state.", "The gap in r²SCAN+rVV10 is typically 20 to 30% too narrow, by our tests."], "structure": {"cell": {"a": 8.342, "b": 12.173, "c": 7.359}, "sites": [["K", "4a", 0, 0, 0], ["In", "4c", 0, 0.3738, 0.25], ["Si", "4c", 0, 0.6344, 0.25], ["S", "8f", 0, 0.2563, 0.5234], ["S", "8g", 0.2005, 0.5258, 0.25]], "relaxed_in": "r²SCAN+rVV10", "starting_structure": "a calculated one from the Alexandria database"}, "values": {"r²SCAN_gap_without_the_coupling_eV": 2.07, "r²SCAN_gap_with_the_coupling_eV": 2.07, "valence_top_at": "zone-boundary point k = (0.5, 0.5, 0)", "conduction_bottom_at": "Γ", "valence_spin_splitting_meV": 0, "valence_spin_splitting_coefficient_α_eV_Å": 0, "conduction_spin_splitting_meV": 0, "conduction_spin_splitting_coefficient_α_eV_Å": 0}, "ground_state": {"method": "r²SCAN+rVV10", "program": "dft", "energy_above_hull_meV_per_atom": 64, "magnetic_order": "none"}, "notes_on_the_results": {"notes": ["Without the coupling, neither edge is a threefold level that lies clear of the other bands, so no split-off energy is given."]}, "run_times": {"this_property": ["r²SCAN single point, 2 runs (14 atoms): 9 s (3×3×3 k-mesh) and 19 s (5×5×5 k-mesh) on 4 vCPUs (Intel Xeon).", "r²SCAN single point with band energies (14 atoms, 3×3×3 k-mesh, bands at 57 k-points): 9 s on 16 vCPUs (Intel Xeon).", "r²SCAN single point with band energies (14 atoms, 3×3×3 k-mesh, bands at 23 k-points): 30 s on 4 vCPUs (Intel Xeon).", "r²SCAN+SOC single point with band energies (14 atoms, 3×3×3 k-mesh, with a search for the band edges over many further k-points): 10 s on 16 vCPUs (AMD EPYC).", "Together these used 8.9 vCPU-minutes."]}}